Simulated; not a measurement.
{"material": "amorphous SiO₂/largely crystalline HfO₂ with an oxide layer of Pa, at 3.6×10¹⁴ cations/cm²", "family": "thinner and thicker dipole layers between amorphous silica and largely crystalline hafnia", "design": {"dopant": "Pa", "codopant": null, "share": 50, "cations": 4}, "added_cations_1e14_per_cm2": {"Pa": 3.63}, "method": "Learned potentials made this structure. NEP89 quenched the two films, and PET-MAD relaxed them, and then, with every mass set to 25 u, melted the middle of the stack at 5000 K, held it at 3200 K for 4.5 ps, cooled it to 1400 K in 9 ps and then to 100 K, and relaxed it. r²SCAN at 500 eV (PAW, Γ point, dipole correction) then relaxed it for up to 12 steps, towards 0.12 eV/Å. Atoms tagged 0 stayed where the potentials put them, and those tagged 2 moved as one body. The undoped stacks' and crystalline oxides' values were calculated beforehand in the DFT code, with the same PAW files. A threshold shift is the vacuum step of a blank, which is the same stack with a layer of HfO₂, less this stack's. The blank's layer has as many cations as this one. What HSE06 adds to the blank is taken from a blank with eight. No cell was tested for whether bonds still join the silica to the hafnia.", "check_against_measurements": "At this dose the method failed its check. With La, Al and Y, mean shifts from the blank were 0.165 V off, where predicting no shift gives 0.166, though the three came out in the measured order. From the stack with no layer, which wasn't the check's zero, they were 0.05 V off. The measured values were interpolated or scaled from other doses, and the other elements and quantities are unchecked at this one. No measured shift was compared for Pa.", "limits": "There is no silicon channel, gate metal or fixed charge, and the layer was put at the interface by hand. The potentials have no explicit long-range electrostatics. PET-MAD's energies favour large dipoles more than r²SCAN's do, so it probably exaggerates differences between layers. The slab's free faces can set its gap. The melt's height is fixed by an assumed volume for each oxide, which the added thickness mostly repeats.", "note": "This is one small glass. Its step scatters from glass to glass by 0.6 to 1.2 V, depending on the layer, so only the mean of many is a prediction. A state's shares are as the DFT code divides it among the atoms, and another division would give other shares.", "zero_of_the_shifts": "The blank only adds HfO₂ to HfO₂, which should shift nothing, yet its vacuum step lies 0.21 ± 0.05 V from that of the stack with no layer, for an unknown cause. So the zero of these shifts is unsure by about that much, and those from the blank were mostly more negative than the measured ones.", "threshold_shift_of_all_cells_V": {"mean": -0.233, "standard_error": 0.067, "cells": 126, "mean_from_the_stack_with_no_layer": -0.027}, "r2SCAN": {"vacuum_step_hafnia_less_silica_eV": -2.827, "slab_gap_eV": 2.217, "highest_filled_state_shares": {"Si": 0.04, "O": 0.95, "Hf": 0.0, "Pa": 0.0}, "lowest_empty_state_shares": {"Si": 0.0, "O": 0.1, "Hf": 0.01, "Pa": 0.89}, "threshold_shift_V": 1.084, "largest_force_left_eV_per_angstrom": 0.807, "dopants": {"Pa": {"effective_coordination_number": 5.21, "oxygen_bond_angstrom": 2.171, "share_of_its_oxygens_on_Si": 0.43, "share_of_its_oxygens_on_Hf": 0.65}}, "Si_O_Si_bridges": 40, "oxygens_on_one_Si": 17, "O_O_bonds": 0}, "structure_from_the_learned_potentials": {"cell_angstrom": [10.5, 10.5, 28.0], "elements": "Si O O O O O O Si O Si O O Si O Si Si O O O O O O O Si O Si Si Si O Si O O Si O Si O O O Si Si O O O O O O Si Si O O O O O O Si Si O O O O O Si Si O O O O Si O Si O Si O Hf Hf O Hf Hf Hf O O Hf Hf O O Hf Hf O Hf O O O O O O O Hf O Hf Hf O O O Hf O O O O O O Hf O O Hf O O O Hf O O O Hf O O O Hf O Hf O O O O O O O Hf Hf O Hf Hf O O O O Pa O O Pa O O O O Pa O O O Pa O", "tags": "00010101010100010110011010101001110000010110100111100011001011001011111012222121222122121121212221111221221122111111122222211221112121211221211111111111111111", "positions_angstrom": [[4.192, 7.309, 6.204], [10.113, 2.678, 6.88], [5.676, 0.878, 5.082], [0.096, 0.867, 15.673], [7.445, 2.252, 6.587], [8.008, 5.124, 16.431], [2.158, 2.069, 6.358], [2.242, 8.439, 11.646], [2.629, 6.923, 5.976], [0.178, 10.405, 14.381], [1.363, 6.406, 8.304], [9.624, 0.115, 10.775], [7.486, 5.762, 8.538], [6.693, 7.176, 8.425], [5.198, 10.013, 5.901], [8.422, 0.289, 9.73], [8.448, 8.192, 6.337], [7.533, 5.192, 10.038], [9.146, 6.729, 12.609], [10.499, 6.681, 5.937], [5.989, 3.708, 5.214], [5.693, 3.724, 11.259], [0.551, 5.823, 10.918], [3.377, 1.341, 7.154], [2.431, 7.529, 10.342], [1.363, 6.176, 6.677], [0.526, 0.493, 11.431], [5.959, 2.256, 5.964], [3.35, 3.034, 10.489], [1.162, 3.162, 7.04], [6.44, 9.789, 6.922], [6.466, 7.814, 17.039], [0.96, 6.986, 9.751], [7.084, 0.422, 10.636], [8.837, 1.728, 7.185], [5.156, 6.067, 5.844], [8.263, 9.516, 8.74], [6.666, 4.734, 7.584], [5.213, 7.354, 9.042], [0.425, 4.338, 14.752], [4.788, 8.552, 5.298], [4.679, 1.257, 11.816], [5.067, 6.062, 10.068], [4.737, 2.256, 7.064], [1.713, 9.912, 11.317], [1.644, 3.34, 8.596], [6.424, 5.077, 5.99], [4.399, 2.851, 11.694], [3.64, 8.633, 12.478], [9.329, 9.494, 14.386], [7.42, 7.112, 14.568], [8.926, 6.031, 7.855], [8.643, 1.626, 8.792], [3.774, 10.405, 6.57], [5.854, 0.761, 14.928], [7.596, 7.048, 12.902], [4.245, 7.67, 7.802], [7.83, 5.786, 5.49], [5.163, 8.696, 9.972], [1.404, 4.589, 6.354], [0.463, 4.767, 16.393], [0.212, 6.41, 12.383], [8.938, 6.659, 6.344], [8.978, 0.225, 6.572], [0.277, 0.758, 13.012], [2.813, 1.052, 8.651], [10.371, 8.105, 9.825], [2.234, 2.26, 9.634], [1.092, 1.787, 10.659], [6.172, 5.216, 10.942], [6.6, 5.893, 12.359], [8.029, 9.513, 7.13], [2.912, 0.287, 18.11], [9.508, 1.532, 22.491], [4.26, 9.366, 21.39], [0.762, 7.927, 22.915], [6.009, 1.531, 22.492], [9.311, 5.028, 18.058], [9.508, 6.782, 22.49], [4.863, 1.728, 18.994], [2.51, 8.249, 21.098], [7.758, 9.369, 21.394], [2.51, 6.779, 22.487], [7.56, 8.987, 19.288], [0.756, 5.486, 22.857], [0.759, 4.115, 21.389], [3.839, 3.38, 15.056], [7.754, 5.488, 22.864], [2.762, 1.972, 18.98], [7.793, 1.064, 18.887], [7.76, 2.681, 22.918], [6.715, 10.434, 16.147], [6.01, 3.001, 21.102], [9.581, 3.442, 14.702], [7.761, 7.93, 22.918], [4.259, 7.927, 22.916], [7.758, 4.118, 21.392], [5.39, 9.996, 14.024], [5.935, 3.56, 18.699], [6.038, 5.986, 15.922], [9.239, 2.883, 17.298], [2.51, 2.999, 21.097], [4.257, 2.678, 22.916], [2.83, 8.834, 18.203], [7.754, 0.239, 22.866], [9.497, 0.28, 20.907], [3.885, 3.418, 13.128], [3.972, 4.001, 19.274], [0.762, 2.677, 22.915], [2.505, 0.275, 20.905], [9.594, 8.094, 18.788], [5.854, 5.434, 17.935], [4.696, 9.153, 19.241], [0.638, 2.438, 16.612], [0.21, 6.462, 18.386], [2.169, 7.468, 16.766], [0.674, 1.457, 18.496], [0.76, 9.365, 21.39], [9.508, 8.253, 21.102], [6.005, 0.278, 20.906], [0.756, 0.236, 22.859], [4.259, 4.116, 21.389], [2.506, 5.524, 20.905], [4.529, 1.557, 15.44], [1.628, 9.651, 14.61], [6.01, 6.779, 22.491], [6.003, 5.528, 20.904], [6.182, 7.23, 18.918], [1.693, 3.277, 14.856], [0.337, 3.918, 19.201], [4.26, 0.236, 22.862], [6.493, 2.603, 17.115], [6.01, 8.252, 21.103], [3.763, 5.102, 16.254], [9.497, 5.528, 20.905], [7.707, 3.23, 15.579], [9.455, 2.1, 19.194], [9.509, 3.003, 21.102], [2.51, 1.53, 22.489], [7.928, 8.831, 15.594], [4.259, 5.485, 22.86], [9.212, 8.68, 16.991], [7.916, 3.836, 19.308], [0.863, 9.014, 19.23], [5.601, 9.847, 11.672], [0.631, 5.399, 13.603], [2.525, 2.975, 17.281], [3.389, 8.541, 14.784], [7.003, 1.741, 14.381], [4.73, 7.055, 14.779], [1.216, 7.674, 12.697], [3.803, 6.928, 18.718], [6.071, 0.126, 18.326], [8.139, 6.552, 18.869], [5.922, 4.19, 15.028], [4.083, 9.214, 16.593], [2.452, 5.605, 17.831], [7.11, 8.457, 12.314]]}, "structure_after_r2SCAN": {"cell_angstrom": [10.5, 10.5, 28.0], "elements": "Si O O O O O O Si O Si O O Si O Si Si O O O O O O O Si O Si Si Si O Si O O Si O Si O O O Si Si O O O O O O Si Si O O O O O O Si Si O O O O O Si Si O O O O Si O Si O Si O Hf Hf O Hf Hf Hf O O Hf Hf O O Hf Hf O Hf O O O O O O O Hf O Hf Hf O O O Hf O O O O O O Hf O O Hf O O O Hf O O O Hf O O O Hf O Hf O O O O O O O Hf Hf O Hf Hf O O O O Pa O O Pa O O O O Pa O O O Pa O", "tags": "00010101010100010110011010101001110000010110100111100011001011001011111012222121222122121121212221111221221122111111122222211221112121211221211111111111111111", "positions_angstrom": [[4.192, 7.309, 6.204], [10.113, 2.678, 6.88], [5.676, 0.878, 5.082], [0.015, 0.919, 15.536], [7.445, 2.252, 6.587], [7.954, 5.266, 16.218], [2.158, 2.069, 6.358], [2.292, 8.408, 11.482], [2.629, 6.923, 5.976], [0.038, 10.39, 14.296], [1.363, 6.406, 8.304], [9.691, 0.062, 10.673], [7.486, 5.762, 8.538], [6.693, 7.176, 8.425], [5.198, 10.013, 5.901], [8.422, 0.301, 9.722], [8.448, 8.192, 6.337], [7.584, 5.184, 10.025], [9.198, 6.638, 12.475], [10.499, 6.681, 5.937], [5.989, 3.708, 5.214], [5.781, 3.679, 11.225], [0.957, 5.404, 10.961], [3.377, 1.341, 7.154], [2.731, 7.366, 10.298], [1.363, 6.176, 6.677], [0.585, 0.454, 11.333], [5.959, 2.256, 5.964], [3.466, 2.977, 10.396], [1.162, 3.162, 7.04], [6.44, 9.789, 6.922], [6.264, 7.936, 16.806], [1.308, 6.618, 9.889], [7.106, 0.448, 10.643], [8.837, 1.728, 7.185], [5.156, 6.067, 5.844], [8.263, 9.516, 8.74], [6.666, 4.734, 7.584], [5.213, 7.354, 9.042], [0.412, 4.442, 14.606], [4.788, 8.552, 5.298], [4.768, 1.273, 11.933], [5.101, 6.024, 10.036], [4.737, 2.256, 7.064], [1.725, 9.845, 11.048], [1.644, 3.34, 8.596], [6.424, 5.077, 5.99], [4.465, 2.839, 11.645], [3.634, 8.819, 12.418], [9.112, 9.639, 14.183], [7.397, 7.197, 14.394], [8.926, 6.031, 7.855], [8.643, 1.626, 8.792], [3.774, 10.405, 6.57], [5.896, 0.841, 14.799], [7.674, 7.039, 12.744], [4.245, 7.67, 7.802], [7.83, 5.786, 5.49], [5.176, 8.692, 9.973], [1.404, 4.589, 6.354], [0.426, 4.836, 16.267], [0.302, 6.466, 12.119], [8.938, 6.659, 6.344], [8.978, 0.225, 6.572], [0.386, 0.66, 12.92], [2.813, 1.052, 8.651], [10.813, 7.65, 10.691], [2.264, 2.266, 9.619], [1.146, 1.806, 10.673], [6.214, 5.186, 10.91], [6.625, 5.875, 12.32], [8.029, 9.513, 7.13], [2.726, 0.329, 17.843], [9.354, 1.703, 22.292], [4.106, 9.536, 21.191], [0.607, 8.097, 22.715], [5.855, 1.701, 22.292], [9.173, 5.237, 17.888], [9.354, 6.952, 22.291], [4.661, 1.87, 18.822], [2.356, 8.42, 20.898], [7.604, 9.539, 21.194], [2.355, 6.949, 22.288], [7.406, 9.287, 19.078], [0.601, 5.657, 22.658], [0.605, 4.286, 21.189], [3.801, 3.416, 14.879], [7.6, 5.659, 22.664], [2.564, 1.913, 18.814], [7.473, 1.492, 18.969], [7.606, 2.851, 22.718], [6.635, 10.654, 16.167], [5.855, 3.172, 20.903], [9.583, 3.503, 14.614], [7.606, 8.101, 22.719], [4.104, 8.098, 22.717], [7.603, 4.289, 21.192], [5.857, 9.935, 13.974], [5.823, 3.667, 18.525], [6.031, 6.1, 15.682], [9.086, 2.988, 17.12], [2.355, 3.169, 20.897], [4.103, 2.848, 22.717], [2.72, 8.858, 17.924], [7.6, 0.41, 22.667], [9.343, 0.45, 20.707], [3.848, 3.533, 12.977], [3.88, 4.234, 19.09], [0.607, 2.848, 22.716], [2.35, 0.445, 20.706], [9.445, 8.284, 18.547], [5.762, 5.529, 17.702], [4.523, 9.315, 19.025], [0.5, 2.538, 16.419], [0.036, 6.654, 18.187], [2.03, 7.344, 16.613], [0.492, 1.578, 18.373], [0.605, 9.536, 21.19], [9.353, 8.424, 20.903], [5.85, 0.449, 20.707], [0.601, 0.407, 22.66], [4.105, 4.287, 21.19], [2.351, 5.695, 20.705], [4.493, 1.567, 15.151], [1.309, 9.419, 14.656], [5.855, 6.949, 22.291], [5.849, 5.698, 20.705], [5.965, 7.326, 18.659], [1.656, 3.335, 14.718], [0.18, 4.093, 19.022], [4.105, 0.406, 22.662], [6.35, 2.724, 16.942], [5.856, 8.422, 20.903], [3.561, 5.08, 16.129], [9.342, 5.699, 20.706], [7.66, 3.342, 15.447], [9.293, 2.302, 19.011], [9.354, 3.174, 20.903], [2.355, 1.7, 22.29], [7.67, 8.999, 15.343], [4.104, 5.656, 22.661], [8.967, 8.856, 16.769], [7.789, 4.087, 19.116], [0.713, 9.171, 19.041], [5.654, 9.829, 11.657], [0.624, 5.538, 13.52], [2.346, 3.059, 17.217], [2.972, 8.184, 14.606], [7.034, 1.847, 14.276], [4.591, 6.98, 14.557], [1.513, 7.568, 12.695], [3.717, 7.034, 18.525], [5.97, 0.305, 18.266], [7.967, 6.774, 18.667], [5.833, 4.267, 14.902], [3.775, 9.167, 16.243], [2.36, 5.518, 17.729], [7.209, 8.417, 12.067]]}, "run_times": ["melt and quench of 2 cells with the learned potential PET-MAD, 64 runs (158 atoms): 2,570 to 5,644 s each on 4 vCPUs (AMD EPYC, Intel Xeon).", "r²SCAN relaxation, 128 runs (158 atoms): 248 to 4,506 s each on 16 vCPUs (AMD EPYC, Intel Xeon).", "HSE06 single point, 4 runs (158 atoms): 393 to 903 s each on 16 vCPUs (AMD EPYC, Intel Xeon)."]}